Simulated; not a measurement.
{"material": "amorphous Mg₀.₈Sc₀.₂O₁.₁ on Si", "family": "amorphous insulators on silicon, germanium and other cubic channels", "design": {"channel": "Si", "host": "Mg", "guest": "Sc", "share": 0.2, "nitrogen": 0}, "what": "one cell of amorphous Mg₀.₈Sc₀.₂O₁.₁", "formula": "Mg48Sc12O66", "method": "Quenched from the melt with the learned potential PET-MAD, which also gave the vibrations, and relaxed with its cell in r²SCAN (our DFT code). The gap with vibrations is from one snapshot, so its difference from the gap at rest is noisy. A gap is at Γ. It passes over one filled level for every 20 anions, and up to as many empty ones that are spread over fewer than ten atoms. The optical permittivity is from r²SCAN in VASP.", "check_against_measurements": {"summary": "This method failed its check, against internal photoemission from one group on 12 channels and photoemission from seven groups on silicon. Between channels, a change in the insulator's conduction edge over the channel's valence edge was 0.68 eV off (root mean square), where 0.5 was allowed and predicting no change gives 0.70. A change of insulator was 0.69 eV off for electrons, against 0.64, and 0.87 for holes, against 0.92. Without silica, both were about twice as far off as predicting no change. Against internal photoemission, the conduction edges of insulators other than silica lay 0.5 eV too low on silicon, on average, and 0.5 eV too high on germanium. Barriers for holes were 0.7 eV too high on average, and Al₂O₃'s and HfO₂'s on silicon 0.9 to 2.3 eV too high. Nine of the alloy channels weren't compared, SiGe among them. The channel's gap, which the barrier for electrons subtracts, is unchecked, as are the density, the permittivity and the bonds.", "properties": {}}, "caveats": ["By our own rule, a cell is partly crystallised if its cations' strongest Bragg peak is over half a perfect crystal's. Glassy ones have 0.15 to 0.4 of it, and some lie between.", "The hybrid's gaps of these glasses can miss those of real films by about 2 eV either way. Silica's is 9.9 eV against a measured 8.9 (Afanas'ev and Stesmans, 2000)."], "quench_ps": 13.8, "partly_crystallised": false, "density_g_cm3": 3.116, "optical_permittivity_zz": 3.161, "gap_ev": {"r2scan": 3.761, "hse06": 4.717, "dielectric_dependent_pbe0": 6.061, "dielectric_dependent_pbe0_with_vibrations": 5.946}, "cations": {"Mg": {"anions_around": 4.667, "median_bond_angstrom": 2.018}, "Sc": {"anions_around": 5.583, "median_bond_angstrom": 2.104}}, "largest_force_left_ev_angstrom": 0.015, "structure_from_learned_potential": {"lattice_angstrom": [[11.383, 0.0, 0.0], [0.0, 11.383, 0.0], [0.0, 0.0, 11.383]], "sites_fractional": [["O", 0.0132, 0.3072, 0.4016], ["Mg", 0.2651, 0.5346, 0.0294], ["O", 0.7314, 0.8253, 0.0818], ["Mg", 0.7457, 0.3432, 0.6899], ["O", 0.6756, 0.6561, 0.9014], ["O", 0.3871, 0.8728, 0.4884], ["O", 0.2188, 0.9812, 0.6783], ["O", 0.4904, 0.0592, 0.7251], ["Mg", 0.4919, 0.489, 0.0723], ["Mg", 0.3926, 0.1924, 0.3594], ["O", 0.6443, 0.2965, 0.0843], ["O", 0.3175, 0.2261, 0.8742], ["O", 0.0448, 0.0655, 0.4966], ["O", 0.579, 0.2952, 0.7054], ["Mg", 0.2837, 0.8355, 0.7308], ["O", 0.5278, 0.1022, 0.9918], ["Mg", 0.3579, 0.51, 0.3591], ["O", 0.0725, 0.1471, 0.8103], ["Mg", 0.0463, 0.2918, 0.7284], ["Mg", 0.6176, 0.5116, 0.832], ["Mg", 0.1546, 0.2544, 0.9409], ["Mg", 0.6003, 0.9338, 0.1275], ["Mg", 0.5836, 0.6531, 0.303], ["Mg", 0.1219, 0.442, 0.3767], ["Mg", 0.2266, 0.5311, 0.6222], ["Mg", 0.5191, 0.9591, 0.8673], ["O", 0.7819, 0.4278, 0.3036], ["Mg", 0.8959, 0.1186, 0.8212], ["Mg", 0.781, 0.8168, 0.2504], ["Mg", 0.1809, 0.9391, 0.2101], ["O", 0.0532, 0.8259, 0.5475], ["O", 0.3137, 0.9793, 0.9045], ["O", 0.7795, 0.4729, 0.7917], ["O", 0.4115, 0.6357, 0.9983], ["Mg", 0.7777, 0.1705, 0.0602], ["O", 0.0971, 0.5902, 0.0239], ["O", 0.6912, 0.9047, 0.8178], ["O", 0.3919, 0.2122, 0.174], ["O", 0.638, 0.0072, 0.5381], ["Mg", 0.854, 0.3775, 0.9095], ["Sc", 0.801, 0.6556, 0.0619], ["O", 0.0238, 0.628, 0.7675], ["O", 0.7649, 0.2314, 0.88], ["O", 0.2676, 0.5024, 0.8464], ["Mg", 0.6972, 0.0663, 0.356], ["Mg", 0.4476, 0.7014, 0.5689], ["Mg", 0.1354, 0.0101, 0.9001], ["Mg", 0.7559, 0.9184, 0.6568], ["O", 0.2192, 0.5658, 0.4418], ["Mg", 0.4258, 0.9418, 0.3205], ["O", 0.8788, 0.0306, 0.672], ["O", 0.5103, 0.4081, 0.9173], ["O", 0.5187, 0.3072, 0.4573], ["Sc", 0.8238, 0.8917, 0.9348], ["O", 0.7809, 0.2028, 0.4162], ["Sc", 0.5325, 0.1626, 0.5871], ["O", 0.4925, 0.5797, 0.4403], ["O", 0.5037, 0.8603, 0.007], ["Sc", 0.0755, 0.753, 0.9161], ["Mg", 0.6588, 0.8521, 0.4377], ["O", 0.3574, 0.4148, 0.6372], ["Mg", 0.2661, 0.3071, 0.547], ["Mg", 0.9554, 0.4056, 0.5418], ["Mg", 0.2886, 0.3381, 0.1908], ["O", 0.1813, 0.3718, 0.0693], ["O", 0.8967, 0.2824, 0.6461], ["Sc", 0.115, 0.1565, 0.3655], ["O", 0.8972, 0.7304, 0.9425], ["Mg", 0.8484, 0.6295, 0.8102], ["O", 0.0363, 0.5177, 0.2515], ["O", 0.4568, 0.8156, 0.7537], ["O", 0.2568, 0.3213, 0.3661], ["O", 0.3515, 0.1601, 0.5636], ["O", 0.8159, 0.9218, 0.3823], ["O", 0.2833, 0.6916, 0.6303], ["Mg", 0.7241, 0.4301, 0.147], ["O", 0.1592, 0.1094, 0.045], ["O", 0.5767, 0.8352, 0.2824], ["O", 0.8118, 0.729, 0.6715], ["Mg", 0.9761, 0.694, 0.6187], ["Mg", 0.5578, 0.1701, 0.1692], ["Sc", 0.7388, 0.6248, 0.5447], ["O", 0.6261, 0.5824, 0.1417], ["Mg", 0.6837, 0.3464, 0.4175], ["O", 0.0199, 0.9003, 0.8365], ["O", 0.9175, 0.571, 0.505], ["O", 0.8972, 0.7002, 0.2044], ["O", 0.8495, 0.4843, 0.0437], ["Sc", 0.3443, 0.0994, 0.0403], ["Mg", 0.6181, 0.7456, 0.7593], ["Mg", 0.3724, 0.3754, 0.8093], ["O", 0.0232, 0.3673, 0.8867], ["Mg", 0.0448, 0.9676, 0.6673], ["Mg", 0.1972, 0.7397, 0.471], ["Mg", 0.8802, 0.2851, 0.2984], ["Mg", 0.8806, 0.576, 0.3298], ["O", 0.2444, 0.7498, 0.8707], ["O", 0.1437, 0.8273, 0.0728], ["O", 0.2624, 0.0595, 0.3568], ["Mg", 0.8882, 0.1442, 0.5422], ["Mg", 0.3237, 0.0967, 0.757], ["Sc", 0.3283, 0.8289, 0.0107], ["O", 0.524, 0.0867, 0.3318], ["Mg", 0.5675, 0.7098, 0.0221], ["O", 0.7008, 0.0689, 0.1783], ["O", 0.8856, 0.0489, 0.9873], ["Sc", 0.5855, 0.2454, 0.905], ["Sc", 0.5185, 0.4445, 0.5798], ["O", 0.9218, 0.2602, 0.1328], ["Mg", 0.5058, 0.9189, 0.6181], ["Mg", 0.0001, 0.105, 0.1069], ["O", 0.365, 0.4896, 0.1885], ["O", 0.5242, 0.5846, 0.7067], ["Sc", 0.0199, 0.4364, 0.0982], ["Mg", 0.1012, 0.514, 0.859], ["O", 0.1247, 0.8086, 0.3206], ["O", 0.7348, 0.6856, 0.3808], ["Mg", 0.0713, 0.6971, 0.1838], ["Mg", 0.373, 0.6416, 0.8163], ["Mg", 0.2754, 0.007, 0.5203], ["O", 0.6119, 0.7742, 0.5796], ["O", 0.7003, 0.45, 0.5545], ["O", 0.0368, 0.038, 0.26], ["Sc", 0.9969, 0.9142, 0.4003], ["O", 0.346, 0.9488, 0.1559], ["O", 0.1206, 0.3896, 0.608]]}, "structure_after_r2scan": {"lattice_angstrom": [[11.463, -0.044, -0.015], [-0.044, 11.497, 0.006], [-0.015, 0.006, 11.168]], "sites_fractional": [["O", 0.0127, 0.3041, 0.4008], ["Mg", 0.2638, 0.5385, 0.0314], ["O", 0.733, 0.8229, 0.0844], ["Mg", 0.7445, 0.338, 0.6931], ["O", 0.6774, 0.6576, 0.9024], ["O", 0.3691, 0.8771, 0.4921], ["O", 0.2135, 0.9859, 0.6889], ["O", 0.4899, 0.0529, 0.716], ["Mg", 0.4883, 0.499, 0.0705], ["Mg", 0.3883, 0.1945, 0.3606], ["O", 0.6485, 0.2931, 0.0859], ["O", 0.3137, 0.2284, 0.8714], ["O", 0.0509, 0.065, 0.4964], ["O", 0.5774, 0.289, 0.7019], ["Mg", 0.2886, 0.839, 0.725], ["O", 0.5255, 0.1075, 0.9878], ["Mg", 0.3556, 0.5082, 0.3614], ["O", 0.0659, 0.1522, 0.814], ["Mg", 0.0434, 0.2955, 0.7306], ["Mg", 0.6196, 0.5141, 0.8336], ["Mg", 0.1531, 0.2535, 0.9433], ["Mg", 0.6039, 0.9301, 0.1331], ["Mg", 0.5811, 0.6542, 0.3034], ["Mg", 0.1218, 0.4426, 0.3816], ["Mg", 0.228, 0.5319, 0.6238], ["Mg", 0.5193, 0.9599, 0.8654], ["O", 0.7843, 0.4247, 0.3035], ["Mg", 0.8933, 0.1192, 0.8211], ["Mg", 0.791, 0.8122, 0.2512], ["Mg", 0.1807, 0.9405, 0.2071], ["O", 0.0565, 0.8268, 0.5514], ["O", 0.3206, 0.9814, 0.9038], ["O", 0.7784, 0.4712, 0.7932], ["O", 0.4115, 0.6424, 0.9983], ["Mg", 0.7754, 0.1671, 0.0622], ["O", 0.0976, 0.5905, 0.0243], ["O", 0.6931, 0.9041, 0.8165], ["O", 0.3936, 0.2149, 0.1753], ["O", 0.6402, 0.0003, 0.5346], ["Mg", 0.8539, 0.3762, 0.9121], ["Sc", 0.8015, 0.6543, 0.061], ["O", 0.0243, 0.6293, 0.7652], ["O", 0.7642, 0.2324, 0.8767], ["O", 0.2671, 0.5064, 0.8463], ["Mg", 0.695, 0.0636, 0.3619], ["Mg", 0.4533, 0.6879, 0.5747], ["Mg", 0.1442, 0.0136, 0.8851], ["Mg", 0.7552, 0.9229, 0.6535], ["O", 0.2192, 0.5704, 0.4415], ["Mg", 0.4219, 0.9444, 0.3251], ["O", 0.8798, 0.0307, 0.6696], ["O", 0.5107, 0.411, 0.9187], ["O", 0.5189, 0.3062, 0.4528], ["Sc", 0.8272, 0.889, 0.9321], ["O", 0.7805, 0.2008, 0.4171], ["Sc", 0.5313, 0.1566, 0.5772], ["O", 0.4934, 0.5744, 0.4394], ["O", 0.5063, 0.864, 0.0095], ["Sc", 0.077, 0.7548, 0.917], ["Mg", 0.6636, 0.8465, 0.4357], ["O", 0.3571, 0.4156, 0.6357], ["Mg", 0.2629, 0.3074, 0.5497], ["Mg", 0.9508, 0.4047, 0.5404], ["Mg", 0.2919, 0.3405, 0.1902], ["O", 0.1802, 0.3709, 0.0715], ["O", 0.8958, 0.2817, 0.6468], ["Sc", 0.112, 0.1567, 0.3582], ["O", 0.8986, 0.7287, 0.9417], ["Mg", 0.8505, 0.6267, 0.8083], ["O", 0.0365, 0.5164, 0.2543], ["O", 0.4594, 0.813, 0.7549], ["O", 0.2579, 0.3272, 0.3674], ["O", 0.3474, 0.1623, 0.5646], ["O", 0.8206, 0.9178, 0.3841], ["O", 0.2909, 0.6882, 0.6351], ["Mg", 0.7198, 0.4314, 0.1472], ["O", 0.1607, 0.1054, 0.0432], ["O", 0.5691, 0.8346, 0.2865], ["O", 0.81, 0.7266, 0.6691], ["Mg", 0.9747, 0.6934, 0.614], ["Mg", 0.557, 0.1704, 0.1729], ["Sc", 0.7367, 0.6193, 0.5436], ["O", 0.6253, 0.5826, 0.1421], ["Mg", 0.6842, 0.3427, 0.4161], ["O", 0.0172, 0.9035, 0.8427], ["O", 0.9144, 0.5684, 0.5047], ["O", 0.9026, 0.6983, 0.2042], ["O", 0.8488, 0.4844, 0.0469], ["Sc", 0.3448, 0.0998, 0.041], ["Mg", 0.6218, 0.7471, 0.7583], ["Mg", 0.3696, 0.3788, 0.8122], ["O", 0.0223, 0.3722, 0.8894], ["Mg", 0.041, 0.9644, 0.6688], ["Mg", 0.2082, 0.7458, 0.4734], ["Mg", 0.8793, 0.2832, 0.2959], ["Mg", 0.8816, 0.5724, 0.3276], ["O", 0.2435, 0.7566, 0.8678], ["O", 0.1494, 0.8221, 0.0758], ["O", 0.2585, 0.0665, 0.3542], ["Mg", 0.8943, 0.1458, 0.5403], ["Mg", 0.3308, 0.1016, 0.7528], ["Sc", 0.331, 0.8316, 0.0104], ["O", 0.5197, 0.0889, 0.3461], ["Mg", 0.5699, 0.7152, 0.0224], ["O", 0.695, 0.0678, 0.1827], ["O", 0.8775, 0.047, 0.9874], ["Sc", 0.5864, 0.2492, 0.9068], ["Sc", 0.5199, 0.4367, 0.5803], ["O", 0.9245, 0.2562, 0.1292], ["Mg", 0.5035, 0.9124, 0.6113], ["Mg", 0.9996, 0.1015, 0.0996], ["O", 0.3632, 0.493, 0.1871], ["O", 0.5293, 0.5812, 0.7041], ["Sc", 0.0206, 0.4365, 0.0982], ["Mg", 0.1013, 0.5165, 0.8581], ["O", 0.1272, 0.8117, 0.3227], ["O", 0.7345, 0.6842, 0.3774], ["Mg", 0.0751, 0.6954, 0.1879], ["Mg", 0.3702, 0.6471, 0.8146], ["Mg", 0.2613, 0.014, 0.5224], ["O", 0.6081, 0.77, 0.5755], ["O", 0.7007, 0.4454, 0.5543], ["O", 0.0345, 0.0348, 0.2565], ["Sc", 0.0009, 0.9135, 0.4001], ["O", 0.3462, 0.952, 0.157], ["O", 0.1186, 0.3926, 0.607]]}, "run_times": ["r²SCAN and HSE06 on the channel's crystal in our DFT code (8 atoms): 26 s on 16 vCPUs (Intel Xeon).", "melt, quench and vibrations of the glass with PET-MAD, 6 runs (126 atoms): 2,825 to 3,053 s each on 4 vCPUs (AMD EPYC).", "r²SCAN relaxation of the glass in our DFT code, 6 runs (126 atoms): 140 to 353 s each on 16 vCPUs (AMD EPYC, Intel Xeon).", "levels of the glass in our DFT code, once with HSE06 and twice with dielectric-dependent PBE0, 6 runs (126 atoms): 405 to 973 s each on 16 vCPUs (AMD EPYC, Intel Xeon).", "melt and quench of the insulator on the channel with PET-MAD, 10 runs (251 atoms): 584 to 1,481 s each on 16 vCPUs (AMD EPYC, Intel Xeon).", "r²SCAN relaxation of the stack in our DFT code, 10 runs (251 atoms): 152 to 411 s each on 16 vCPUs (AMD EPYC, Intel Xeon)."]}